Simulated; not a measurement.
{"formula": "NbS3", "space_group": "P-1", "property": "band gap under pressure", "method": {"name": "r²SCAN+rVV10, from cells of slightly less and more volume with the shape and atoms relaxed, at 0 K", "program": "dft", "known_error": "In our tests of r²SCAN on nine mostly stiff crystals without moments, the gap's dE/d ln V was on average 1.0 eV from the measured one and its dE/dP 7 meV per GPa, though a soft crystal's error per GPa can be many times that."}, "notes": ["Its molecules, chains or layers are only weakly bound to one another, so the modulus, and any slope per GPa, is rough."], "caution": "The crystal's structure or ground state is in some doubt; see the notes after the results.", "values": {"gap_slope_with_pressure_meV_per_GPa": -59.8, "gap_slope_with_log_volume_eV": 2.36, "least_direct_gap_slope_with_log_volume_eV": 1.87, "hydrostatic_bulk_modulus_GPa": 39.4}, "structure": {"cell": {"a": 4.995, "b": 6.754, "c": 9.184, "alpha": 90.07, "beta": 97.19, "gamma": 90.02}, "sites": [["Nb", "2i", 0.2137, 0.0973, 0.3447], ["Nb", "2i", 0.2167, 0.6492, 0.3537], ["S", "2i", 0.0244, 0.6229, 0.8126], ["S", "2i", 0.0352, 0.133, 0.837], ["S", "2i", 0.26, 0.3661, 0.544], ["S", "2i", 0.2651, 0.8856, 0.5633], ["S", "2i", 0.3662, 0.8678, 0.1564], ["S", "2i", 0.3779, 0.3764, 0.1857]], "relaxed_in": "r²SCAN+rVV10", "starting_structure": "a calculated one from the Materials Project"}, "ground_state": {"method": "r²SCAN+rVV10", "program": "dft", "energy_above_hull_meV_per_atom": 21, "band_gap_eV": 0.47, "magnetic_order": "none"}, "notes_on_the_results": {"notes": ["With 2% less and more volume (steps of 0.02 in ln V), and the shape and atoms relaxed, the pressure changes by +0.89 and −0.69 GPa, which is a bulk modulus of 39.4 GPa. Each 1% of volume changes a by 0.22%, b by 0.10% and c by 0.69%, and the angles too.", "The r²SCAN+rVV10 gap changes by −51 meV when squeezed and by +43 meV when stretched, so dE/d ln V is 2.36 eV and dE/dP is −59.8 meV per GPa.", "The least direct gap changes by −41 meV when squeezed and by +34 meV when stretched, so its dE/d ln V is 1.87 eV and its dE/dP is −47.3 meV per GPa.", "The remaining notes are on the crystal's structure and ground state.", "The crystal lies 21 meV per atom above another structure of this formula, one from the Materials Project in space group P2_1/m.", "In r²SCAN+rVV10, a gap as narrow as this crystal's is often half the real one, or less."]}, "run_times": {"this_property": ["r²SCAN+rVV10 relaxation in a fixed cell, 11 runs (16 atoms, 128 k-points): from 39 s (5 steps) to 2.4 min (6 steps) on 16 vCPUs (AMD EPYC), summing to 14 min.", "r²SCAN+rVV10 single point with band energies, 3 runs (16 atoms, bands at 85 k-points): from 22 s (84 k-points) to 26 s (72 k-points) on 16 vCPUs (AMD EPYC), summing to 72 s.", "Together these used 4.1 vCPU-hours."]}}